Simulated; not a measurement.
{"formula": "BaCuAmS3", "space_group": "Cmcm", "property": "Bader charges", "method": {"name": "r²SCAN, with Bader's analysis of the density", "program": "our DFT code", "known_error": "In our tests on over 100 crystals, our DFT code's and VASP's mean charges of an element differed by 0.01 e in the median, and by about 0.3 e at most, in perchlorates, where our DFT code's match a calculation with all the electrons."}, "notes": ["A Bader charge is not an oxidation state: in a salt it's usually smaller, and in an alloy it also counts how the atoms share the space.", "Our own script averages the atoms' charges, and gives any maximum of the density on a bond between two like atoms of a non-metal or metalloid to those atoms.", "Electrons between the atoms, as in an electride, count as an atom's unless the density has a maximum there.", "The values leave out spin–orbit coupling.", "The remaining notes are on the crystal's structure and ground state.", "Nearly all the compounds of Am from which the hull is built are copies of like elements' compounds, so a missing competing phase is likelier than usual.", "A partly filled 5f shell has several states in r²SCAN, and a calculation can end in one that is up to 0.1 eV per atom above the lowest, with another gap and another ranking of the magnetic orders. In our tests against measurement, r²SCAN bound trivalent americium too weakly, by about 0.8 eV for each Am atom, and tetravalent by 0.4. So it can make americium divalent where it really isn't.", "The ground state's moments on americium are the spins alone, without the orbital moments that spin–orbit coupling brings. In trivalent americium, the usual kind, the orbital moment cancels the spin, so americium may really have no moment.", "r²SCAN puts the filled 5f levels of americium too high and the empty ones too low, which can close a gap, and then makes its magnetic order unreliable.", "r²SCAN can give a metal moments that are too large, or that the real one lacks, and can choose the wrong order."], "caution": "The crystal's structure or ground state is in some doubt; see the notes after the results.", "structure": {"cell": {"a": 4.073, "b": 13.445, "c": 10.488}, "sites": [["Ba", "4c", 0, 0.2565, 0.25], ["Cu", "4c", 0, 0.5339, 0.25], ["Am", "4a", 0, 0, 0], ["S", "4c", 0, 0.9385, 0.25], ["S", "8f", 0, 0.3661, 0.5698]], "relaxed_in": "r²SCAN", "starting_structure": "a guess, made by putting other elements into another crystal's structure, with its cell estimated from like compounds, by learned potentials and a fit to DFT's volumes"}, "values": {"mean_charges_e": {"Ba": 1.49, "Cu": 0.43, "Am": 1.69, "S": -1.21}, "mean_basin_volumes_Å3": {"Ba": 26.4, "Cu": 13.4, "Am": 19.6, "S": 28.0}}, "ground_state": {"method": "r²SCAN", "program": "our DFT code", "energy_above_hull_meV_per_atom": 0, "magnetic_order": "ferromagnetic", "kind_of_order_is_decided_in_this_method": false}, "notes_on_the_results": {"notes": ["The remaining notes are on the crystal's structure and ground state.", "The magnetic order is undecided, since the lowest states are too close to rank with confidence.", "Spin–orbit coupling takes the ground state's density of states at the Fermi level from 0.44 to 0.58 per eV per atom."]}, "run_times": {"this_property": ["Our DFT code, r²SCAN single point with Bader charges (12 atoms, 288 k-points, spin-polarised): 31 s on 16 vCPUs (AMD EPYC)."]}}